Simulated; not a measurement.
{"defect": "La in place of Si", "passivant": "H", "place": "2.9 Å into the 4H-SiC from interface 1, the Si face, (0001), of 4H-SiC under nitrided SiO₂", "stack": "nitrided SiO₂ on the polar faces of 4H-SiC", "series": ["H beside an impurity on one Si site of 4H-SiC (at Si136) in a stack of nitrided SiO₂ on the polar faces of 4H-SiC, by the impurity"], "model": "The clean cell has 283 atoms and is 11.1 × 11.1 Å in the plane. It repeats 15 Å of 4H-SiC and 12 Å of amorphous SiO₂, with no vacuum. In the plane the 4H-SiC has r²SCAN's lattice constant (a = 3.078 Å). The film is one small, fully bonded network of about 2.3 g/cm³, which stands in for the glass. It has five N atoms near interface 1, but its band edges and permittivity are taken as the pure oxide's. Interface 1 has six Si–O and five Si–N bonds to the film, with one C adatom on three Si. Interface 2 has three C–Si and three C–O bonds to the film, with eight threefold N atoms in place of C. The cell is one of 48 networks that were annealed by switching bonds under a model of springs, with three H atoms on chosen sorts of site. The learned potential PET-MAD relaxed the lowest, and r²SCAN chose among eight for a low energy, a clean gap, a small field in the channel and a usual density. The cell was aged until 47 anneals and pushes with PET-MAD proposed nothing that r²SCAN put 0.01 eV lower. r²SCAN then relaxed its atoms and its period. A real interface has many local structures, and this is only one.", "method": "Plane-wave PAW DFT in our DFT code, with waves that fade out about a cutoff of 510 eV and end at 561, the one k-point (¼, ¼, ¼) and 0.01 eV of Gaussian smearing. The meta-GGA r²SCAN and the screened hybrid HSE06 each relaxed all the atoms, at a fixed lattice. The learned potential PET-MAD, which knows no charge, relaxed 44 starts of the bare defect and 68 with the passivant, and proposed their forms. Rough neutral single points, and then the relaxed states' orbitals, suggested which charges could be stable with the Fermi level between about -1.6 and 4.7 eV on HSE06's scale below. No charge past ±4 was tried, nor past ±2 in a cell that differs from the clean one only by an O atom or an added H. r²SCAN relaxed the likeliest forms, and any that were built by rule, with the charge +4, +3, +2, +1, 0 or −1 when bare and +4, +3, +2, +1, 0, −1, −2, −3 or −4 with the passivant. In each charge that the bare defect or the passivated one held, it also relaxed any new form among the lowest two that another learned potential found from those forms and 32 or more distortions. For the bare and the passivated defect that search had two rounds, whose starts and forms are counted together, repeats included. The second had more and other distortions, and handed up to twice as many forms to r²SCAN. HSE06 relaxed the lowest of them, and further starts. Each charge's lowest state was then solved again with a free spin and a search for lower electronic states. A charge counts only if it stays at the defect, and its periodic images are removed by this study's own solution of Komsa and Pasquarello's model for layered dielectrics. The single points are only of the charges that HSE06 holds. So small a cell can't show a shallow level. A layer's band edges are calculated apart, in the same functional on a k-mesh, and lined up by the potential at its inner atoms. They are the bulk material's, and lack a thin layer's confinement, though a monolayer's are those of the lone sheet. A crystal's have r²SCAN's shift from spin–orbit coupling, which nothing else has, and a glass's lie in the tails of its bands. No energy has vibrations or temperature.", "known_errors": "Against 10 measured activation energies of H₂'s reaction with dangling bonds and of the H's loss, with zero-point terms, HSE06 was 0.35 eV off on average (16% of their size). That missed our marks, but beat predicting no change between like cases. The others' mean misses were: HISS 0.36 eV (17%), r²SCAN 0.39 eV (18%). At the Si and Ge of a channel, its barriers counted from H₂ in the gas were on average 0.33 eV too low (21%), and its energies to free an H atom 0.48 eV too high (18%). Some of the measured barriers count from H₂ dissolved in the oxide, which could move that first error by 0.1 eV (6%) either way. Those are all in Si, SiGe, SiC or SiO₂, and no other material's, passivant's or step's energy was checked. r²SCAN's anharmonic X–H stretches were on average 2.6% from 12 measured ones, some of them on free surfaces. That failed our check, as it did no better between like cases than predicting no change. Against 10 measured levels of dangling bonds at Si and SiC under SiO₂, HSE06 was 0.58 eV off on average (28% of the gap). That failed our check, as it did no better between like cases than predicting no change. On Si its +1/0 levels were on average 0.31 eV too low (28%), and its 0/−1 levels 0.13 eV too high (12%). On SiC those of a C adatom over a second-layer C, which may not be the measured centre, were 2.01 eV too high (62%). On the hollow site, which was tried afterwards, its +1/0 level was 0.43 eV too low (13%), and its 0/−1 level 0.92 eV too high (28%). Against 46 measured levels of main-group defects in bulk crystals, placed in the middle of such stacks' channels, HSE06 gave a value for 43, and was 0.13 eV off on average (7% of the gap). That missed our marks, but beat predicting no change between like cases. Against 24 measured levels of transition metals placed likewise, HSE06 was 0.18 eV off on average (13% of the gap). That passed our check. Against 9 measured levels in insulators, which are less surely assigned, HSE06 gave a value for 7, and was 0.54 eV off on average (8% of the insulator's calculated gap), mostly too low. That missed our marks, but beat predicting no change between like cases. Against 36 measured valence offsets at insulators, HSE06 was 0.73 eV off on average (36% of their size), mostly too low. That missed our marks, but beat predicting no change between like cases. HSE06's isotropic hyperfine couplings were a median of 22% from 9 measured ones. That missed our marks, but beat predicting no change between like cases. A 4×4 k-mesh moved r²SCAN's formation energies of seven defects by up to 0.03 eV (about 1%) in a stack on Si that is 12 Å wide, and a Si vacancy's by 0.18 eV (about 5%) in one of 11 Å. The search for forms had one round unless the method says two, and it can miss a lower one, above all in a glass. After one round, a harder search put some charge over 0.1 eV lower in r²SCAN in 18 of 70 random defects, by 0.55 eV on average (19% of those formation energies) and up to 1.3. After two, a third round did so in 8 of 50 others, by 0.47 eV on average (23% of those formation energies) and up to 1.0. A state with fewer than two unpaired electrons had our DFT code's light search for lower electronic states, and its standard one lowered none of 180 such states. In 139 defects, VASP's r²SCAN levels on the same structures differed by 0.02 eV on average (0.8% of the first layer's HSE06 gap). In 73 cases drawn at random, a wider search from another seed found a passivated form over 0.1 eV lower in r²SCAN for 21, by up to 3.44 eV (74% of its binding energy). In 69 cases, VASP's r²SCAN binding energy on the same structures differed by 0.03 eV on average (0.5%).", "notes": ["The lone interstitial: In HSE06's charge +1 it brings the new bonds Si106–H284 and C121–H284. In HSE06's charge −1 it brings the new bonds Si76–H284, Si81–H284, Si87–H284 and Si116–H284.", "Bare: In r²SCAN the search found a lower electronic state for charge +3, whose energy is given without a relaxation of its own.", "Bare: In charge +1 the atoms ended in different forms in HSE06 and r²SCAN, so part of their difference is one of structure.", "With the passivant: HSE06's charge +2 has opposed spins, and is a broken-symmetry state.", "With the passivant: At a level outside the gap of 4H-SiC, one of the two charges would in time give its carrier to those bands. It stays at the defect here, since this thin cell's gap is wider or its own atoms hold it.", "The interstitial H that some binding energies count from isn't at the named place in every charge. In HSE06 its charge −1 lies 7.1 Å into the 4H-SiC."], "conventions": "Edges, levels and orbitals count from each functional's own valence edge of 4H-SiC, where that layer comes nearest to the bare defect, though a lone interstitial inside that layer counts from the edge at its own place. A built-in field makes that edge vary with depth, which moves any energy that changes the charge. A binding energy is what it takes to remove the passivant, and a reaction energy is negative where passivation gives energy off. An energy at an edge or at mid-gap has the Fermi level there in 4H-SiC, and each defect in its lowest held charge. Atoms keep their numbers in the clean stack, added ones follow those, and z runs across the layers. Each near atom is at its periodic image nearest the defect, so a bond may cross the cell's edge. An IAO charge is an atom's charge in our DFT code's intrinsic atomic orbitals.", "band_edges_eV": {"HSE06": {"4H-SiC": {"valence": 0.0, "conduction": 3.13}, "amorphous SiO₂": {"valence": -2.53, "conduction": 4.95}}, "HISS": {"4H-SiC": {"valence": 0.0, "conduction": 3.67}, "amorphous SiO₂": {"valence": -2.91, "conduction": 5.64}}, "TASK": {"4H-SiC": {"valence": 0.0, "conduction": 2.96}, "amorphous SiO₂": {"valence": -2.35, "conduction": 6.14}}, "r²SCAN": {"4H-SiC": {"valence": 0.0, "conduction": 2.6}, "amorphous SiO₂": {"valence": -2.09, "conduction": 4.27}}, "G₀W₀ from HSE06, in the bulk crystal, on HSE06's scale, with no like correction to the defect's levels": {"known_error": "G₀W₀'s edges aren't shown to be better than the hybrids'. It has no vertex terms or vibrations, its gap of Si is 1.41 eV, or 26% over the 1.12 measured at room temperature, and a start from r²SCAN made seven crystals' gaps 6 to 15% narrower.", "4H-SiC": {"valence": -0.68, "conduction": 3.01}}}, "binding_energy_eV": {"against a free H atom": {"with both in charge +2": {"HSE06": 2.0, "HISS": 1.88, "r²SCAN": 2.35}, "with both in charge +1": {"HSE06": 2.53, "HISS": 2.38, "r²SCAN": 2.4}, "with both in charge 0": {"HSE06": 2.14, "HISS": 2.15, "r²SCAN": 1.98}, "with both in charge −1": {"HSE06": 0.74, "HISS": 0.79, "r²SCAN": 0.93}, "at the valence edge": {"HSE06": 2.0, "HISS": 1.88, "r²SCAN": 2.4}, "at mid-gap": {"HSE06": 1.6, "HISS": 1.62, "r²SCAN": 1.51}, "at the conduction edge": {"HSE06": 0.74, "HISS": 0.79, "r²SCAN": 0.93}}, "against interstitial H, as found at one place 4.9 Å into the 4H-SiC": {"at the valence edge, where HSE06 gives that the charge +1": {"HSE06": 0.35, "r²SCAN": 1.08}, "at mid-gap, where HSE06 gives that the charge +1": {"HSE06": 1.52, "r²SCAN": 1.49}, "at the conduction edge, where HSE06 gives that the charge −1": {"HSE06": -0.48, "r²SCAN": -0.22}}}, "reaction_energy_at_mid-gap_eV": {"exchanging atoms with H₂ molecules": {"HSE06": 0.66, "HISS": 0.64, "r²SCAN": 0.82}}, "effect on the gap of 4H-SiC": {"bare, it has a deep level in the gap; with the passivant, it has a deep level in the gap": ["HSE06", "HISS", "TASK", "r²SCAN"]}, "lowest_held_charges_as_the_Fermi_level_rises_through_that_gap": {"bare": {"HSE06": ["+2", "0", "−1"], "HISS": ["+2", "0", "−1"], "TASK": ["0", "−1"], "r²SCAN": ["+1", "0", "−1"]}, "passivated": {"HSE06": ["+1", "0", "−1"], "HISS": ["+2", "+1", "0", "−1"], "TASK": ["+1", "0", "−1"], "r²SCAN": ["+1", "0", "−1"]}}, "charge_transition_levels_eV": {"bare": {"+2/+1, which are never the lowest together in HSE06": {"HSE06": 0.53, "HISS": 0.82, "TASK": 0.22, "r²SCAN": -0.23}, "+2/0": {"HSE06": 0.46, "HISS": 0.78, "TASK": -0.19, "r²SCAN": -0.05}, "+1/0, which are never the lowest together in HSE06": {"HSE06": 0.39, "HISS": 0.75, "TASK": -0.6, "r²SCAN": 0.13}, "0/−1": {"HSE06": 1.03, "HISS": 1.31, "TASK": 0.77, "r²SCAN": 0.83}}, "passivated": {"+2/+1": {"HSE06": 0.0, "HISS": 0.32, "TASK": -0.34, "r²SCAN": -0.28}, "+1/0": {"HSE06": 0.78, "HISS": 0.98, "TASK": 0.48, "r²SCAN": 0.55}, "0/−1": {"HSE06": 2.43, "HISS": 2.67, "TASK": 2.11, "r²SCAN": 1.88}, "−1/−2": {"HSE06": 3.18, "HISS": 3.69, "TASK": 3.0, "r²SCAN": 2.73}}}, "agreement_of_the_functionals": {"spread_of_the_binding_energy_at_mid-gap": "0.11 eV, or 7% of HSE06's binding energy", "all_give_the_reaction_with_the_elements_one_sign": true}, "bare_at_mid-gap_in_HSE06": [{"charge": "−1", "net_spin_moment_mu_B": 0, "atoms": [{"atom": "La284", "bonds_angstrom": {"C121": 2.34, "C122": 2.342, "C131": 2.365, "C151": 2.464, "C152": 3.122}, "iao_charge": 0.58}], "new_bonds_angstrom": {"C121–La284": 2.34, "C122–La284": 2.34, "C131–La284": 2.37, "C151–La284": 2.46, "C152–La284": 3.12}, "largest_move_of_a_host_atom_angstrom": {"within 5 Å": 0.73, "beyond": 0.25}, "localised_orbitals": [{"eV": 0.47, "spin": "both", "filling": 1.0, "share_on_the_near_atoms": 0.67, "largest_shares": {"C121": 0.26, "C122": 0.15, "La284": 0.11}}, {"eV": 0.59, "spin": "both", "filling": 1.0, "share_on_the_near_atoms": 0.63, "largest_shares": {"C131": 0.39, "La284": 0.09}}, {"eV": 0.91, "spin": "both", "filling": 1.0, "share_on_the_near_atoms": 0.7, "largest_shares": {"C122": 0.18, "C151": 0.16, "C121": 0.11, "La284": 0.09}}], "included_correction_for_periodic_images_eV": 0.04}], "passivated_in_HSE06": [{"charge": "+2", "net_spin_moment_mu_B": 0, "atoms": [{"atom": "La284", "bonds_angstrom": {"H285": 2.091, "C122": 2.284, "C151": 2.332, "C131": 2.404, "C152": 2.809, "C154": 3.005}, "iao_charge": 0.64}, {"atom": "H285", "bonds_angstrom": {"C121": 1.103, "La284": 2.091}, "bond_angles_degrees": [103.7], "iao_charge": 0.21}, {"atom": "C151", "bonds_angstrom": {"Si172": 1.927, "Si167": 1.937, "Si166": 1.947, "La284": 2.332}, "bond_angles_degrees": [83.4, 83.9, 96.0, 116.2, 117.5, 125.8], "iao_charge": -0.72, "iao_charge_in_the_clean_stack": -1.03}, {"atom": "C122", "bonds_angstrom": {"Si107": 1.839, "Si137": 1.87, "Si139": 1.917, "La284": 2.284}, "bond_angles_degrees": [87.2, 92.4, 110.7, 117.8, 119.4, 123.1], "iao_charge": -0.76, "iao_charge_in_the_clean_stack": -1.08}], "new_bonds_angstrom": {"C121–H285": 1.1, "C122–La284": 2.28, "C131–La284": 2.4, "C151–La284": 2.33, "C152–La284": 2.81, "C154–La284": 3.01, "La284–H285": 2.09}, "largest_move_of_a_host_atom_angstrom": {"within 5 Å": 0.86, "beyond": 0.3}, "hirshfeld_spins": {"C151": 0.47, "C122": -0.4}, "localised_orbitals": [{"eV": 0.4, "spin": "up", "filling": 0.0, "share_on_the_near_atoms": 0.73, "largest_shares": {"C122": 0.45, "La284": 0.11}}, {"eV": 0.42, "spin": "down", "filling": 0.0, "share_on_the_near_atoms": 0.81, "largest_shares": {"C151": 0.49, "La284": 0.12}}, {"eV": 2.55, "spin": "up", "filling": 0.0, "share_on_the_near_atoms": 0.55, "largest_shares": {"La284": 0.23, "Si144": 0.05, "Si147": 0.04}}], "included_correction_for_periodic_images_eV": 0.33}, {"charge": "+1", "net_spin_moment_mu_B": 1, "atoms": [{"atom": "La284", "bonds_angstrom": {"H285": 2.078, "C122": 2.282, "C151": 2.343, "C131": 2.42, "C152": 2.824, "C154": 3.054}, "iao_charge": 0.6}, {"atom": "H285", "bonds_angstrom": {"C121": 1.101, "La284": 2.078}, "bond_angles_degrees": [103.4], "iao_charge": 0.21}, {"atom": "C122", "bonds_angstrom": {"Si107": 1.813, "Si137": 1.845, "Si139": 1.891, "La284": 2.282}, "bond_angles_degrees": [88.2, 92.5, 111.0, 117.6, 117.9, 123.2], "iao_charge": -0.87, "iao_charge_in_the_clean_stack": -1.08}], "new_bonds_angstrom": {"C121–H285": 1.1, "C122–La284": 2.28, "C131–La284": 2.42, "C151–La284": 2.34, "C152–La284": 2.82, "C154–La284": 3.05, "La284–H285": 2.08}, "largest_move_of_a_host_atom_angstrom": {"within 5 Å": 0.83, "beyond": 0.31}, "hirshfeld_spins": {"C122": 0.32, "C151": 0.2, "La284": 0.13}, "hyperfine_couplings_MHz": [{"atom": "La284", "isotope": "La-139", "isotropic": 70.1, "principal_values": [-42.3, -32.7, 285.1]}, {"atom": "C122", "isotope": "C-13", "isotropic": 42.3, "principal_values": [0.1, 0.3, 126.5]}, {"atom": "C151", "isotope": "C-13", "isotropic": 26.2, "principal_values": [1.3, 1.5, 75.6]}, {"atom": "C123", "isotope": "C-13", "isotropic": 14.4, "principal_values": [10.1, 10.3, 22.8]}], "localised_orbitals": [{"eV": -0.31, "spin": "up", "filling": 1.0, "share_on_the_near_atoms": 0.69, "largest_shares": {"C151": 0.19, "C131": 0.14, "C122": 0.14, "La284": 0.09}}, {"eV": 1.03, "spin": "down", "filling": 0.0, "share_on_the_near_atoms": 0.76, "largest_shares": {"C122": 0.32, "C151": 0.19, "La284": 0.11}}, {"eV": 3.09, "spin": "up", "filling": 0.0, "share_on_the_near_atoms": 0.48, "largest_shares": {"La284": 0.19, "Si144": 0.05, "Si147": 0.04, "C121": 0.03}}, {"eV": 3.11, "spin": "down", "filling": 0.0, "share_on_the_near_atoms": 0.48, "largest_shares": {"La284": 0.19, "Si144": 0.05, "Si147": 0.04, "C121": 0.03}}], "included_correction_for_periodic_images_eV": 0.1}, {"charge": "0", "net_spin_moment_mu_B": 0, "atoms": [{"atom": "La284", "bonds_angstrom": {"H285": 2.05, "C122": 2.327, "C151": 2.385, "C131": 2.4, "C152": 2.949}, "iao_charge": 0.59}, {"atom": "H285", "bonds_angstrom": {"C121": 1.096, "La284": 2.05}, "bond_angles_degrees": [103.3], "iao_charge": 0.21}], "new_bonds_angstrom": {"C121–H285": 1.1, "C122–La284": 2.33, "C131–La284": 2.4, "C151–La284": 2.39, "C152–La284": 2.95, "La284–H285": 2.05}, "largest_move_of_a_host_atom_angstrom": {"within 5 Å": 0.88, "beyond": 0.33}, "localised_orbitals": [{"eV": 0.06, "spin": "both", "filling": 1.0, "share_on_the_near_atoms": 0.6, "largest_shares": {"C131": 0.34, "La284": 0.07}}, {"eV": 0.58, "spin": "both", "filling": 1.0, "share_on_the_near_atoms": 0.72, "largest_shares": {"C122": 0.23, "C151": 0.23, "La284": 0.1, "C131": 0.04}}], "included_correction_for_periodic_images_eV": 0.0, "near_atoms_angstrom": {"H285": [-0.47, -0.5, -0.76], "La284": [0.47, 0.5, 0.76], "C121": [-1.53, -0.32, -0.57], "C131": [1.79, -1.1, -0.44], "C122": [0.94, 2.32, -0.61], "Si150": [-1.81, -1.97, 0.26], "Si144": [-2.59, 1.08, 0.2], "Si106": [-1.42, -0.21, -2.44], "C91": [0.35, 0.28, -2.92], "Si141": [1.23, -2.69, 0.28], "Si116": [1.67, -0.96, -2.27], "C151": [0.34, 0.39, 3.14], "C124": [-0.5, -3.14, -0.37], "Si166": [-0.85, 1.8, 3.0], "C152": [-0.44, 3.14, 1.7], "Si139": [2.55, 2.59, 0.24], "Si167": [2.13, 0.82, 3.15], "Si109": [-0.49, -3.15, -2.29], "C105": [-1.78, -1.95, -2.97]}}, {"charge": "−1", "net_spin_moment_mu_B": 1, "atoms": [{"atom": "La284", "bonds_angstrom": {"C122": 2.348, "C121": 2.359, "C131": 2.418, "C151": 2.456, "H285": 2.744, "C152": 3.01}, "iao_charge": 0.63}, {"atom": "H285", "bonds_angstrom": {"C159": 1.091, "La284": 2.744}, "bond_angles_degrees": [116.2], "iao_charge": 0.15}, {"atom": "Si166", "bonds_angstrom": {"C151": 1.843, "C181": 1.888, "C152": 2.004}, "bond_angles_degrees": [75.7, 108.7, 135.9], "iao_charge": 0.74, "iao_charge_in_the_clean_stack": 1.0}, {"atom": "C159", "bonds_angstrom": {"H285": 1.091, "Si180": 1.838, "Si144": 1.847, "Si175": 1.852}, "bond_angles_degrees": [103.2, 103.9, 105.8, 111.5, 113.9, 116.9], "iao_charge": -1.01, "iao_charge_in_the_clean_stack": -1.07}], "new_bonds_angstrom": {"C121–La284": 2.36, "C122–La284": 2.35, "C131–La284": 2.42, "C151–La284": 2.46, "C152–La284": 3.01, "C159–H285": 1.09, "La284–H285": 2.74}, "broken_bonds_angstrom": {"C159–Si166": 2.96}, "largest_move_of_a_host_atom_angstrom": {"within 5 Å": 0.88, "beyond": 0.31}, "hirshfeld_spins": {"Si166": 0.49, "C181": 0.08}, "hyperfine_couplings_MHz": [{"atom": "Si166", "isotope": "Si-29", "isotropic": -654.7, "principal_values": [-783.2, -593.2, -587.9]}, {"atom": "C151", "isotope": "C-13", "isotropic": 57.3, "principal_values": [50.8, 52.2, 69.0]}, {"atom": "C181", "isotope": "C-13", "isotropic": 45.4, "principal_values": [36.1, 36.4, 63.7]}, {"atom": "Si168", "isotope": "Si-29", "isotropic": -46.5, "principal_values": [-50.5, -45.2, -43.7]}], "localised_orbitals": [{"eV": 0.53, "spin": "down", "filling": 1.0, "share_on_the_near_atoms": 0.53, "largest_shares": {"C131": 0.38, "La284": 0.08}}, {"eV": 0.93, "spin": "up", "filling": 1.0, "share_on_the_near_atoms": 0.65, "largest_shares": {"C122": 0.18, "C151": 0.14, "C121": 0.13, "La284": 0.08}}, {"eV": 0.96, "spin": "down", "filling": 1.0, "share_on_the_near_atoms": 0.66, "largest_shares": {"C151": 0.17, "C122": 0.16, "C121": 0.14, "La284": 0.09}}, {"eV": 1.77, "spin": "up", "filling": 1.0, "share_on_the_near_atoms": 0.74, "largest_shares": {"Si166": 0.37, "C151": 0.09, "C181": 0.09, "H285": 0.08}}], "included_correction_for_periodic_images_eV": 0.02}, {"charge": "−2", "net_spin_moment_mu_B": 0, "atoms": [{"atom": "La284", "bonds_angstrom": {"C121": 2.372, "C122": 2.383, "H285": 2.421, "C151": 2.422, "C131": 2.542}, "iao_charge": 0.64}, {"atom": "H285", "bonds_angstrom": {"C152": 1.101, "La284": 2.421}, "bond_angles_degrees": [105.2], "iao_charge": 0.19}, {"atom": "C152", "bonds_angstrom": {"H285": 1.101, "Si137": 1.755, "Si178": 1.832, "Si168": 1.844}, "bond_angles_degrees": [90.2, 92.4, 109.0, 111.7, 123.0, 124.4], "iao_charge": -1.02, "iao_charge_in_the_clean_stack": -1.12}, {"atom": "Si166", "bonds_angstrom": {"C151": 1.886, "C181": 2.067}, "bond_angles_degrees": [112.9], "iao_charge": 0.45, "iao_charge_in_the_clean_stack": 1.0}, {"atom": "C159", "bonds_angstrom": {"Si180": 1.813, "Si175": 1.817, "Si144": 1.832}, "bond_angles_degrees": [108.2, 109.2, 112.2], "iao_charge": -1.15, "iao_charge_in_the_clean_stack": -1.07}], "new_bonds_angstrom": {"C121–La284": 2.37, "C122–La284": 2.38, "C131–La284": 2.54, "C151–La284": 2.42, "C152–H285": 1.1, "La284–H285": 2.42}, "broken_bonds_angstrom": {"C152–Si166": 3.2, "C159–Si166": 3.01}, "largest_move_of_a_host_atom_angstrom": {"within 5 Å": 1.61, "beyond": 0.32}, "localised_orbitals": [{"eV": 0.86, "spin": "both", "filling": 1.0, "share_on_the_near_atoms": 0.61, "largest_shares": {"C122": 0.17, "C131": 0.14, "C121": 0.13, "La284": 0.08}}, {"eV": 1.01, "spin": "both", "filling": 1.0, "share_on_the_near_atoms": 0.6, "largest_shares": {"C131": 0.16, "C159": 0.15, "C122": 0.07, "La284": 0.04}}, {"eV": 1.33, "spin": "both", "filling": 1.0, "share_on_the_near_atoms": 0.66, "largest_shares": {"C121": 0.16, "C122": 0.15, "Si166": 0.1, "C151": 0.1}}, {"eV": 2.27, "spin": "both", "filling": 1.0, "share_on_the_near_atoms": 0.81, "largest_shares": {"Si166": 0.37, "C151": 0.14, "C181": 0.09, "C159": 0.06}}], "included_correction_for_periodic_images_eV": 0.22}], "hydrogen's_vibrations_in_r²SCAN": {"charge": "0", "harmonic_modes_of_its_H_with_all_other_atoms_held_per_cm": [689, 1448, 2874], "their_zero_point_energy_eV": {"H": 0.311, "D": 0.22}}, "higher_forms_with_the_passivant": {"charge +2": {"r²SCAN": [{"eV_higher": 0.36, "net_spin_moment_mu_B": 0, "new_bonds_angstrom": {"C121–La284": 2.33, "C122–La284": 2.33, "C131–La284": 2.37, "C151–La284": 2.44, "C152–La284": 3.06, "C159–H285": 1.1, "La284–H285": 2.77}, "broken_bonds_angstrom": {"C159–Si166": 2.95}}, {"eV_higher": 0.54, "net_spin_moment_mu_B": 0, "new_bonds_angstrom": {"C121–La284": 2.33, "C122–La284": 2.35, "C131–La284": 2.35, "C151–La284": 2.44, "C152–H285": 1.11, "Si166–H285": 1.77, "La284–H285": 2.61}, "broken_bonds_angstrom": {"C152–Si166": 2.46}}, {"eV_higher": 0.61, "net_spin_moment_mu_B": 0, "new_bonds_angstrom": {"C121–La284": 2.37, "C122–La284": 2.32, "C131–La284": 2.36, "C151–La284": 2.38, "C152–La284": 3.02, "C159–H285": 1.1, "La284–H285": 2.78}, "broken_bonds_angstrom": {"Si144–C159": 2.82}}]}, "charge +1": {"HSE06": [{"eV_higher": 0.07, "net_spin_moment_mu_B": 1, "new_bonds_angstrom": {"C121–H285": 1.1, "C122–La284": 2.37, "C131–La284": 2.31, "C151–La284": 2.34, "C152–La284": 3.18, "La284–H285": 2.06}}], "r²SCAN": [{"eV_higher": 0.05, "net_spin_moment_mu_B": 1, "new_bonds_angstrom": {"C121–H285": 1.09, "C122–La284": 2.37, "C131–La284": 2.32, "C151–La284": 2.34, "C152–La284": 3.16, "La284–H285": 2.06}}, {"eV_higher": 0.35, "net_spin_moment_mu_B": 1, "new_bonds_angstrom": {"C121–La284": 2.34, "C122–La284": 2.34, "C131–La284": 2.37, "C151–La284": 2.47, "C152–La284": 3.07, "C159–H285": 1.1, "La284–H285": 2.77}, "broken_bonds_angstrom": {"C159–Si166": 2.95}}, {"eV_higher": 0.49, "net_spin_moment_mu_B": 1, "new_bonds_angstrom": {"C121–La284": 2.33, "C122–La284": 2.35, "C131–La284": 2.37, "C151–La284": 2.48, "C152–H285": 1.11, "Si166–H285": 1.77, "La284–H285": 2.64}, "broken_bonds_angstrom": {"C152–Si166": 2.47}}, {"eV_higher": 0.6, "net_spin_moment_mu_B": 1, "new_bonds_angstrom": {"C91–La284": 3.03, "C121–La284": 2.35, "C122–La284": 2.25, "C131–La284": 2.27, "C151–H285": 1.09, "C152–La284": 3.23, "La284–H285": 2.08}}]}, "charge 0": {"HSE06": [{"eV_higher": 0.19, "net_spin_moment_mu_B": 0, "new_bonds_angstrom": {"C121–La284": 2.34, "C122–La284": 2.34, "C131–La284": 2.37, "C151–La284": 2.51, "C152–La284": 3.11, "C159–H285": 1.1, "La284–H285": 2.78}, "broken_bonds_angstrom": {"C159–Si166": 2.94}}], "r²SCAN": [{"eV_higher": 0.11, "net_spin_moment_mu_B": 0, "new_bonds_angstrom": {"C121–La284": 2.34, "C122–La284": 2.34, "C131–La284": 2.37, "C151–La284": 2.51, "C152–La284": 3.11, "C159–H285": 1.1, "La284–H285": 2.8}, "broken_bonds_angstrom": {"C159–Si166": 2.94}}, {"eV_higher": 0.19, "net_spin_moment_mu_B": 0, "new_bonds_angstrom": {"C121–La284": 2.34, "C122–La284": 2.35, "C131–La284": 2.35, "C151–La284": 2.51, "C152–H285": 1.11, "Si166–H285": 1.78, "La284–H285": 2.6}, "broken_bonds_angstrom": {"C152–Si166": 2.5}}, {"eV_higher": 0.39, "net_spin_moment_mu_B": 0, "new_bonds_angstrom": {"C91–La284": 3.22, "C121–La284": 2.34, "C122–La284": 2.27, "C131–La284": 2.3, "C151–H285": 1.09, "C152–La284": 3.22, "La284–H285": 2.04}}, {"eV_higher": 0.47, "net_spin_moment_mu_B": 0, "new_bonds_angstrom": {"C121–La284": 2.37, "C122–La284": 2.35, "C131–La284": 2.37, "Si144–H285": 1.82, "C151–La284": 2.46, "C152–La284": 3.09, "C159–H285": 1.11, "La284–H285": 2.73}, "broken_bonds_angstrom": {"Si144–C159": 2.75}}]}, "charge −1": {"r²SCAN": [{"eV_higher": 0.28, "net_spin_moment_mu_B": 1, "new_bonds_angstrom": {"C121–La284": 2.35, "C122–La284": 2.36, "C131–La284": 2.42, "C151–La284": 2.45, "C152–H285": 1.09, "La284–H285": 2.53}, "broken_bonds_angstrom": {"C152–Si166": 2.86}}, {"eV_higher": 1.32, "net_spin_moment_mu_B": 1, "new_bonds_angstrom": {"C121–La284": 2.36, "C122–La284": 2.36, "C131–La284": 2.42, "C151–La284": 2.45, "C152–La284": 3.01, "C159–H285": 1.1}, "broken_bonds_angstrom": {"C159–Si166": 2.85}}, {"eV_higher": 1.66, "net_spin_moment_mu_B": 1, "new_bonds_angstrom": {"C121–La284": 2.35, "C122–La284": 2.35, "C131–La284": 2.37, "C151–La284": 2.47, "C152–La284": 3.14, "C159–La284": 3.17, "C159–H285": 1.09}, "broken_bonds_angstrom": {"C159–Si175": 2.91}}]}, "charge −2": {"HSE06": [{"eV_higher": 0.1, "net_spin_moment_mu_B": 0, "new_bonds_angstrom": {"C121–La284": 2.39, "C122–La284": 2.38, "C131–La284": 2.58, "C151–La284": 2.43, "C152–La284": 2.75, "C159–H285": 1.1, "La284–H285": 2.55}, "broken_bonds_angstrom": {"C152–Si166": 3.07, "C159–Si166": 3.26}}], "r²SCAN": [{"eV_higher": 0.08, "net_spin_moment_mu_B": 0, "new_bonds_angstrom": {"C121–La284": 2.4, "C122–La284": 2.39, "C131–La284": 2.58, "C151–La284": 2.44, "C152–La284": 2.76, "C159–H285": 1.1, "La284–H285": 2.56}, "broken_bonds_angstrom": {"C152–Si166": 3.13, "C159–Si166": 3.32}}, {"eV_higher": 1.88, "net_spin_moment_mu_B": 0, "new_bonds_angstrom": {"C121–La284": 2.35, "C122–La284": 2.35, "C131–La284": 2.38, "C151–La284": 2.46, "C152–La284": 3.11, "C159–La284": 3.16, "C159–H285": 1.09, "Si175–Si176": 2.33}, "broken_bonds_angstrom": {"C159–Si175": 3.02}}]}}, "charges_tried_and_not_held_with_the_passivant": {"r²SCAN": {"+4": "a hole lay in the stack's own filled states, wholly or in part", "+3": "a hole lay in the stack's own filled states, wholly or in part", "−3": "an electron lay in the stack's own empty states, wholly or in part", "−4": "an electron lay in the stack's own empty states, wholly or in part"}}, "run_times": ["r²SCAN relaxation in our DFT code, 20 runs (283 to 284 atoms): 42 to 168 s each on 16 vCPUs (AMD EPYC).", "search of the defect's forms with the learned potential PET-MAD, 6 runs (283 to 284 atoms): 307 to 948 s each on 16 vCPUs (AMD EPYC).", "r²SCAN single point with a search for lower states in our DFT code, 4 runs (283 to 284 atoms): 96 to 129 s each on 16 vCPUs (AMD EPYC).", "r²SCAN rough single points on the proposed forms in our DFT code, 14 runs (283 to 284 atoms): 34 to 145 s each on 16 vCPUs (AMD EPYC, AMD EPYC 9755, Intel Xeon, Intel Xeon 6975P-C, Intel Xeon Platinum 8259CL).", "r²SCAN relaxation in our DFT code, 88 runs (283 to 284 atoms): 9 to 36 s each on one H100.", "relaxations with a learned potential, and not DFT, 24 runs (283 to 284 atoms): 7 to 21 s each on one shared H100.", "r²SCAN single point with a search for lower states in our DFT code, 11 runs (283 to 284 atoms): 12 to 38 s each on one H100.", "HSE06 relaxation in our DFT code, 6 runs (283 to 284 atoms): 188 to 584 s each on 16 vCPUs (AMD EPYC).", "HSE06 single point with a search for lower states in our DFT code, 12 runs (283 to 284 atoms): 33 to 57 s each on one H100.", "HSE06 relaxation in our DFT code, 17 runs (283 to 284 atoms): 16 to 44 s each on one H100.", "HISS single point with a search for lower states in our DFT code, 9 runs (283 to 284 atoms): 50 to 89 s each on one H100.", "HISS single point with a search for lower states in our DFT code (283 atoms): 56 s on one H200.", "TASK single point with a search for lower states in our DFT code, 9 runs (283 to 284 atoms): 12 to 26 s each on one H100.", "TASK single point with a search for lower states in our DFT code (283 atoms): 86 s on 16 vCPUs (AMD EPYC).", "r²SCAN displacements of hydrogen in our DFT code (284 atoms): 227 s on 16 vCPUs (AMD EPYC 9755).", "HSE06 relaxation in our DFT code (284 atoms): 21 s on one H200.", "HSE06 single point with a search for lower states in our DFT code, 2 runs (284 atoms): 29 to 39 s each on one H200."]}